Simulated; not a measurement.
{"fragment": "CH2", "formula": "CH2", "covered_by": "Si*, 18 in the cell, or 15.6 a nm²", "face": "NiSi₂(111)", "about": "Part of a network of reactions for the thermal atomic layer deposition of NiSi2 on itself. The slab was cut from the crystal at rev-vdW-DF2's lattice (a = 5.437 Å), and is 10.9 Å thick, with its lowest 50% of atoms held and Si outermost. In rev-vdW-DF2 it had the lowest surface energy of 18 endings of 9 low-index faces that aren't polar, each in its smallest cell, at chemical potentials midway between those of the film's equilibria with its two neighbouring solids. In rev-vdW-DF2's tests of this slab with Cl, CO and an adatom, a finer k-mesh than the energies' moved an energy of adsorption by up to 0.02 eV (2.5%), a wider cell (where the site was the same) by 0.009 eV (1.1%), and more held layers by 0.01 eV (1.2%), where the percentages are of those energies' mean size.", "method": "Plane-wave PAW DFT in our DFT code. rev-vdW-DF2 made the structures and vibrations, from starts that learned potentials proposed, and r²SCAN+rVV10, optB88-vdW and RPBE are single points on those structures. optB88-vdW is close kin to rev-vdW-DF2, so their agreement shows little. RPBE has no dispersion, so it binds large fragments too weakly, to the slab and to each other. A star marks what is adsorbed. Energies are electronic, with no zero-point energy unless they say so. PET-MAD ran with D3 dispersion. The slab is Ni36Si72, with its lowest 54 atoms held, in a cell of 1.15 nm² by 30 Å, with a dipole correction. Its k-mesh is 2×2 shifted for structures and 3×3 shifted for energies, which are extrapolated from a Gaussian smearing of 0.2 eV. Each energy had a search for lower electronic states. rev-vdW-DF2's also tested for a magnet, and the other methods have spin only where it found one. In a bond or a structure the slab's atoms are marked (s) and the layer's (l), and z is from the slab's highest atom under the layer alone. Atoms count as bonded within 1.22 times the sum of their covalent radii plus 0.1 Å, and hollows of different stacking aren't told apart. Wavenumbers are with the slab held still, so by the reduced mass the stretch of a bond to one of its atoms is too low, by up to about half where that atom is much the lighter. The layer is held still too, so the stretch of a heavy atom's bond to one of its light atoms can be several times too low. The layer serves as the surface. Its atoms stay near their places in the lowest arrangement found in which all touch the slab, and none of the slab's moves by over about 1.8 Å. Each energy is taken against that layer alone. Whatever the equation names is added to the whole layer. Whether such a layer would form, or last at a process's temperature, isn't tested here.", "the_layer_alone_in_rev-vdW-DF2": {"copies_by_their_bonds": {"Si to 1 Ni and 3 Si": 9, "Si to 1 Si": 9}, "contacts_of_bonding_length_between_copies": {"Si–Si": 27}}, "known_errors": ["Against 9 binding energies of H, O and small molecules on Ru, Rh and Ir, derived from measurements, the mean absolute error was 0.33 eV (29% of the mean size) in rev-vdW-DF2, 0.49 (43%) in r²SCAN+rVV10, 0.33 (29%) in optB88-vdW and 0.29 (25%) in RPBE. In rev-vdW-DF2, all of them were too strong. RPBE's error is mostly that of NH₃ and two alkanes, which it binds too weakly or not at all. In rev-vdW-DF2, 7 differences between them of over 0.2 eV (0.61 on average) were 25% off, and 100% had the right sign. So rev-vdW-DF2 missed our pass mark (0.2 eV and 25%, with differences under 50% off and 85% right in sign). Trends between faces are barely tested. No measured case had a halogen, a precursor or a large ligand, or was on Mo or a compound.", "That check is of clean faces. Among spectators only two values were checked, water's binding among O on Ru and CO's barrier to burning among O on Rh (with 0.44 of a layer, against the measured 0.5), and the mean absolute error was 0.18 eV (20% of the mean size) in rev-vdW-DF2, 0.33 (37%) in r²SCAN+rVV10, 0.18 (21%) in optB88-vdW and 0.27 (30%) in RPBE. These are too few for a pass.", "A lower arrangement may exist. A fragment that is no step's reactant has seldom had such a start.", "Of 161 random states and tops on covered faces, a search twice as long from another seed found one lower by over 0.1 eV for 29 (18%), by 1.12 eV at most, and only a higher one for 25. It found one for 1 of the 2 that had none.", "In 14 random cases with no spin in the narrower cells, VASP's r²SCAN+rVV10 gave the saddles' heights over their two ends within 0.008 eV of this program's on average (1.0% of their mean size), and 0.04 eV at worst."], "search": "The learned potential PET-MAD relaxed 32 starts, and then 16 changes to the lowest. Another learned potential relaxed the lowest again, with more starts. DFT relaxed 6 of the proposed structures.", "reaction": "CH4(g) → CH2* + H2(g)", "its_energy_eV": {"covered": {"rev-vdW-DF2": 0.97, "r²SCAN+rVV10": 1.14, "optB88-vdW": 0.88, "RPBE": 1.39, "range": "0.51 eV, 47% of their mean size (0.26 eV without RPBE)", "signs": "agree"}, "clean": {"rev-vdW-DF2": 1.07, "r²SCAN+rVV10": 1.13, "optB88-vdW": 1.05, "RPBE": 1.46}}, "rise_from_the_clean_face_eV": {"rev-vdW-DF2": -0.09, "r²SCAN+rVV10": 0.0, "optB88-vdW": -0.17, "RPBE": -0.06, "range": "0.17 eV, of values near zero (0.17 eV without RPBE)", "signs": "too near zero to tell"}, "in_rev-vdW-DF2": {"bonded": "C to 2 Si", "bonded_on_the_clean_face": "C to 1 Ni and 1 Si", "bonds_to_the_slab_Å": {"C1–Si(l)": [1.91, 1.92]}, "own_bonds_Å": {"C1–H2": 1.1, "C1–H3": 1.1}, "bader_charge_e": -1.24, "bader_charges_e": {"C1": -1.32, "H2": 0.04, "H3": 0.04}, "work_function_eV": {"the_layer_alone": 4.77, "with_it": 4.48}, "wavenumbers_cm-1": "169 501 534 622 865 915 1330 2952 3010", "structure_Å": "C1 0.00 0.00 3.81; H2 0.58 -0.71 4.42; H3 -0.32 0.84 4.44; Si(l) -1.49 -0.85 2.96; Si(l) 0.99 0.60 2.28"}, "doubts": ["Some of these results are doubtful; see the notes after them."], "notes_on_the_results": {"doubts": ["CH2* moves an atom of the slab or the layer by 1.42 Å, so it doesn't simply lie on the face as that was cut.", "In rev-vdW-DF2 1 of 6 starts of CH2* didn't stay as they were. The lowest of those moved an atom of the surface by 2.0 Å, 0.26 eV below the given state, which may be short-lived."]}, "run_times": ["a search for a fragment's layers with the learned potential PET-MAD (129 atoms): 3,088 s on 16 vCPUs (AMD EPYC).", "anneals by molecular dynamics, and relaxations with a learned potential, and not DFT (126 atoms): 99 s on one shared H100.", "relaxations with a learned potential, and not DFT, 2 runs (126 to 129 atoms): 1 to 12 s each on one shared H100.", "rev-vdW-DF2 relaxation of a slab in our DFT code, 8 runs (126 to 129 atoms): 89 to 376 s each on 16 vCPUs (AMD EPYC, Intel Xeon).", "rev-vdW-DF2 single point on a slab in our DFT code, with a search for lower electronic states, 4 runs (126 to 129 atoms): 62 to 1,066 s each on 16 vCPUs (AMD EPYC, Intel Xeon).", "a search for a fragment's poses with the learned potential PET-MAD (129 atoms): 227 s on 16 vCPUs (AMD EPYC).", "r²SCAN+rVV10 single point on a slab in our DFT code, with a search for lower electronic states, 2 runs (126 to 129 atoms): 201 to 443 s each on 16 vCPUs (AMD EPYC, Intel Xeon).", "optB88-vdW single point on a slab in our DFT code, with a search for lower electronic states, 2 runs (126 to 129 atoms): 69 to 143 s each on 16 vCPUs (AMD EPYC, Intel Xeon).", "RPBE single point on a slab in our DFT code, with a search for lower electronic states, 2 runs (126 to 129 atoms): 53 to 117 s each on 16 vCPUs (AMD EPYC, Intel Xeon).", "rev-vdW-DF2 force constants of an adsorbate by finite differences in our DFT code (129 atoms): 1,115 s on 16 vCPUs (Intel Xeon)."]}